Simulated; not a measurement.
{"formula": "Ag2CuGeSe4", "space_group": "I-4", "property": "orbital make-up of the electronic states", "method": {"name": "r²SCAN, with Löwdin's projections of the states", "program": "our DFT code", "known_error": "In our tests on 61 crystals, our DFT code and VASP agreed within 0.05 eV on a centre and 1 point on a share nine times in ten, but another choice of orbitals often changes a share by 10 to 60% of itself, and typically moves a centre by 0.1 eV, or by 0.3 for an early metal's d and 0.7 for a metal's p."}, "notes": ["Our DFT code projects the states on free atoms' orbitals, made orthogonal by Löwdin's method, and our own script averages over energy, so counts and shares are approximate.", "A shell's centre is the mean energy of the middle 80% of its filled states, over all its element's atoms, and its marks are the means around their 10% and 90% points. Its count includes its share of the bonds, so a formally empty shell has one too.", "Energies are from the Fermi level, and states are counted down to −12 eV, or −17 for Ge 4s, Ge 4p and Se 4p. A shell may have gaps between its marks, so its centre is a mean and needn't be a level. Weight in a distant band can pull a mark far out, and the centre too.", "Densities of states are of both spins, and are converged to about 5%, except beside narrow peaks and in dips. Those at the Fermi level are averaged over about 0.1 eV, so beside a steep edge they take in its tail.", "The rest of the states lies in shells that aren't named, such as most elements' outer s, or in no orbital, as between the atoms. Most metals' empty p shells aren't projected on, so their neighbours' counts and shares take in part of that weight.", "These states are calculated without spin–orbit coupling, which would split Se 4p."], "values": {"filled_shells": {"Ag 4d": {"electrons_per_atom": 9.8, "centre_eV": -3.56, "lower_mark_eV": -4.6, "upper_mark_eV": -1.8}, "Cu 3d": {"electrons_per_atom": 9.6, "centre_eV": -2.11, "lower_mark_eV": -3.6, "upper_mark_eV": -0.7}, "Ge 4s": {"electrons_per_atom": 1.3, "centre_eV": -9.69, "lower_mark_eV": -14.3, "upper_mark_eV": -5.8}, "Ge 4p": {"electrons_per_atom": 2.2, "centre_eV": null, "lower_mark_eV": null, "upper_mark_eV": -1.7}, "Se 4p": {"electrons_per_atom": 4.6, "centre_eV": -3.03, "lower_mark_eV": -5.4, "upper_mark_eV": -0.5}}, "states_at_the_fermi_level_per_eV_per_atom": 0.79, "mean_states_per_eV_per_atom_in_ranges_from_the_fermi_level": {"−1.5 to 0 eV": 0.78, "−0.3 to 0 eV": 0.81, "0 to 0.3 eV": 0.39, "0 to 1.5 eV": 0.088}, "shares_at_the_fermi_level_percent": {"Se 4p": 65, "Cu 3d": 17, "Ag 4d": 14, "Ge 4p": 1, "the rest": 3}, "states_at_the_fermi_level_per_eV_per_atom_of_its_element": {"Ag 4d": 0.43, "Cu 3d": 1.09, "Ge 4s": 0.012, "Ge 4p": 0.048, "Se 4p": 1.03}}, "structure": {"cell": {"a": 5.906, "c": 11.005}, "sites": [["Ag", "2a", 0, 0, 0], ["Ag", "2c", 0, 0.5, 0.25], ["Cu", "2b", 0, 0, 0.5], ["Ge", "2d", 0, 0.5, 0.75], ["Se", "8g", 0.2162, 0.2512, 0.6235]], "relaxed_in": "r²SCAN", "starting_structure": "a calculated one from the Alexandria database"}, "ground_state": {"method": "r²SCAN", "program": "our DFT code", "energy_above_hull_meV_per_atom": 19, "magnetic_order": "none"}, "notes_on_the_results": {"notes": ["Part of Ge 4p lies far down, among the s bands, which pull its lower mark down to −13.3 eV, and can pull its centre too, which comes out at −5.69 eV, so neither is given as a value.", "Within 1.5 eV of the Fermi level the density of states, per eV and atom and averaged over about 0.1 eV, is highest (0.97) at the lower end of that range. Unaveraged, it is under 0.002, as in a gap or a very light band, from about +0.44 to +1.14 eV."]}, "run_times": {"this_property": ["Our DFT code, r²SCAN single point with density of states (8 atoms, 7×7×7 k-mesh, 13×13×13 k-mesh for the density of states): 26 s on 16 vCPUs (AMD EPYC)."]}}